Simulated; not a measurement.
{"formula": "Ce5Am3N8", "space_group": "R-3m", "property": "magnetic ground state among collinear orders", "method": {"name": "r²SCAN", "program": "dft", "known_error": "On compounds of Ce, Yb and the actinides in our tests, it told rightly whether a magnet has a net moment or is an antiferromagnet in 29 of 41, and gave moments to 30 of 43 that have no magnetic order."}, "notes": ["The moments are spins alone, and a site's is that within a sphere whose radius is about 0.4 of its atom's shortest bond.", "A label such as Ce1 counts that element's sites, in the structure's order.", "Nearly all the compounds of Am from which the hull is built are copies of like elements' compounds, so a missing competing phase is likelier than usual.", "r²SCAN leaves the 4f electron of trivalent Ce at the Fermi level, which can make an insulator a metal. A partly filled 4f shell has several states in r²SCAN, and a calculation can end in one that is up to 0.1 eV per atom above the lowest.", "A partly filled 5f shell has several states in r²SCAN, and a calculation can end in one that is up to 0.1 eV per atom above the lowest, with another gap and another ranking of the magnetic orders. In our tests, r²SCAN's volumes for metals with moments on americium ran from 4 to 15% too large. In our tests against measurement, r²SCAN bound trivalent americium too weakly, by about 0.8 eV for each Am atom, and tetravalent by 0.4. So it can make americium divalent where it really isn't.", "The moments on americium are the spins alone, without the orbital moment. In trivalent americium, the usual kind, the orbital moment cancels the spin, so americium may really have no moment.", "r²SCAN can give a metal moments that are too large, or that the real one lacks, and can choose the wrong order.", "The moment on Ce is the spin alone, without the orbital moment, which opposes the spin and is usually larger."], "caution": "Some of these results are doubtful; see the notes after them.", "values": {"magnetic_order": "antiferromagnetic", "kind_of_order_is_decided_in_this_method": true, "net_moment_μB_per_formula_unit": 0.0, "site_moments_μB": {"Ce1": [0.45, -0.45], "Ce2": [0.51, -0.51], "Ce3": [0.35, -0.35], "Am": [5.73, -5.73], "N1": [0.19, -0.19, 0.14, -0.14], "N2": [0.12, -0.12, 0.08, -0.08]}, "list_of_orders": [{"order": "the ground state's order (spins opposed in none of the Am–Am pairs at 3.57 Å, half at 6.19 Å, none of the Ce2–Ce3 pairs at 3.57 Å, half of the Ce1–Ce2 pairs at 5.05 Å and none of the Am–Ce1 pairs at 3.57 Å)", "energy_meV_per_magnetic_atom": -8.6}, {"order": "parallel spins", "energy_meV_per_magnetic_atom": 0}, {"order": "spins opposed in none of the Am–Am pairs at 3.57 Å, half at 6.19 Å, none of the Ce2–Ce3 pairs at 3.57 Å, half of the Ce1–Ce2 pairs at 5.05 Å and all of the Am–Ce1 pairs at 3.57 Å", "energy_meV_per_magnetic_atom": 6.5}]}, "structure": {"cell": {"a": 7.141, "c": 17.502}, "sites": [["Ce", "3a", 0, 0, 0], ["Ce", "3b", 0, 0, 0.5], ["Ce", "9d", 0.5, 0, 0.5], ["Am", "9e", 0.5, 0, 0], ["N", "6c", 0, 0, 0.2479], ["N", "18h", 0.163, 0.837, 0.0854]], "relaxed_in": "r²SCAN", "starting_structure": "a guess, made by putting other elements into another crystal's structure, with its cell estimated from like compounds, by learned potentials and a fit to DFT's volumes"}, "ground_state": {"method": "r²SCAN", "program": "dft", "energy_above_hull_meV_per_atom": 2}, "notes_on_the_results": {"notes": ["By their coarse meshes of k-points, the list's energies can be several meV off.", "Am spins are parallel out to 3.57 Å, and opposed in half of the Am–Am pairs at 6.19 Å and in half at 7.14 Å. Ce spins are opposed in half of the Ce2–Ce2 pairs at 7.14 Å and in all at 10.10 Å. That leaves out the Ce atoms with smaller moments. The spins form (001) layers 2.9 Å apart, two up and two down.", "This is the lowest state found from 46 collinear starts. The list's distances and energies, per magnetic atom, are from rougher runs with fewer k-points, on the structure relaxed from parallel spins. With the two compared states relaxed and with the full k-points, this state lies 10.8 meV per magnetic atom below parallel spins. The list leaves out further states, from +16.4 up. The atoms that count as magnetic here are 1/5 of the Ce and all of the Am.", "In its magnetic order, a distortion shifts atoms by up to 0.01 Å, which is averaged out in the structure that is given.", "Spin–orbit coupling, which is left out, splits the 5f bands of americium, and DFT can miss strong correlation in them, so the real states at the Fermi level may be quite different.", "Its bands and formation energy have no values with spin–orbit coupling, since the run with it ended with other moments than the run without, which may or may not be the coupling's doing.", "The sizes of their spin moments in μB with the coupling, and in brackets without it, are: Ce 0.30 to 0.51 (0.35 to 0.50), Am 5.50 (5.73), N 0.11 (0.08 to 0.19), net 1.13 (0.00) per formula unit."]}}